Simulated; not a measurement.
{"property": "adsorption energy", "adsorbate": "ZrCl4", "adsorbate_name": "zirconium tetrachloride", "adsorbate_formula": "Cl4Zr", "surface": "bare C54-TiSi₂(001)", "series": ["Adsorption of compounds of Zr on bare C54-TiSi₂(001), changing the ligands", "Adsorption of the compounds MCl4 on bare C54-TiSi₂(001), changing the central atom M", "Adsorption of ZrCl4 on bare silicides and aluminides, changing the compound"], "definition": "The energy of the slab with one adsorbate, less those of the relaxed clean slab and the free adsorbate, so that a negative one means binding. It has no zero-point, thermal or spin–orbit term.", "method": "Plane-wave PAW DFT, with a dipole correction and Gaussian smearing of 0.2 eV, extrapolated to none. r²SCAN+rVV10 relaxed the slabs at a cutoff of 570 eV with a shifted 2×2 mesh, and their energies are single points with a Γ-centred 3×3 mesh. rev-vdW-DF2, vdW-DF2 and optB88-vdW each relaxed the lowest structure and its references again, with no search of its own (so a looser form may be lower in it) and with the slab scaled to its own lattice, at 510 eV (570 for vdW-DF2 and optB88-vdW). The free adsorbate is in a box, at Γ with 0.01 eV of smearing. The DFT code's cutoffs are the middle of a smooth edge, and its single points have its search for lower electronic states. The slab's runs have no spin.", "slab": "The slab was cut from the bulk crystal, with 4 atomic layers. The lowest 2 are held at the bulk's places. Its cell has 32 Ti and 64 Si, and one adsorbate on one side, which is 0.64 per nm².", "search": "The learned potential PET-MAD with D3 and another learned potential proposed poses from 208 starts and 48 further moves. DFT took a few steps in 10 trials, and went on to relax 4. The search was for the whole molecule, and didn't look for its reactions, whose products may lie much lower. Starts were put in contact, so a barrier may lie between the gas and a structure here.", "known_errors": "This sort of face wasn't checked against measurements. On others r²SCAN+rVV10 mostly bound small adsorbates too strongly, with mean errors of 23% for atoms, radicals and CO on bare metals, 31% for other molecules there and 41% on bare conducting compounds. Against the RPA on its own structures, on Cu, Ru, Mo and TiN, r²SCAN+rVV10 bound molecules more strongly by 0.42 eV on average (44%, in 38 cases), and atoms and radicals by 0.45 eV (12%, in 17). rev-vdW-DF2 did so by 21% and 13%. In 70 random cases, two searches that were at least as thorough as this one differed by over 0.05 eV in five (by up to 1.2 eV, or about 50%), and in a sixth only one of them found a minimum with the molecule whole. So a lower structure is missed in a few per cent or more. In 25 cases, 1.3 to 2 times the area moved the energy by 0.02 eV on average (1%), and 0.19 at most. On ten metallic faces two more held layers moved CO's and O's energies by 0.06 eV on average (2%), and by 0.13 at most.", "notes": ["This four-layer slab takes a slight (2×1) distortion, which is calculated and not a measured one.", "The energies here count from a higher, metastable form."], "doubts": ["Some of these results are doubtful; see the notes after them."], "adsorption_energy_eV": {"r²SCAN+rVV10": -4.02, "rev-vdW-DF2": -3.83, "vdW-DF2": null, "optB88-vdW": -3.84}, "why_null": {"vdW-DF2": "The slab doesn't keep its form in that functional, where atoms of the clean one moved by up to 1.0 Å."}, "agreement": "The 3 functionals agree on the sign. They span 0.19 eV, or 5% of r²SCAN+rVV10's value.", "in_r²SCAN+rVV10": {"geometry": {"about": "A bond here is a distance within 0.4 Å of the sum of two covalent radii, or 0.3 Å with H.", "binding": "Its Zr is bonded to 2 Si and 2 Ti of the surface; 4 of its Cl are each bonded to 1 Ti of the surface.", "bonds_to_the_surface": {"adsorbate Zr (which had bonds to 4 Cl) to surface Si": {"ang": [2.58, 2.58], "bond_index_ICOBI": [0.69, 0.69]}, "adsorbate Zr (which had bonds to 4 Cl) to surface Ti": {"ang": [3.16, 3.16], "bond_index_ICOBI": [0.31, 0.31]}, "adsorbate Cl (which had bonds to 1 Zr) to surface Ti": {"ang": [2.45, 2.45, 2.64, 2.64], "bond_index_ICOBI": [0.43, 0.43, 0.34, 0.34]}}, "height_of_its_lowest_Zr_over_the_outermost_Si_and_Ti_ang": 2.17, "its_most_changed_bonds_free_and_adsorbed_ang": {"Zr–Cl": [[2.323, 2.772], [2.324, 2.772], [2.323, 2.508], [2.323, 2.508]]}, "largest_move_in_the_slab_but_for_H_ang": {"Si": 0.3}, "shortest_distance_to_its_periodic_images_ang": 7.34}, "parts_of_the_energy_eV": {"straining_the_slab": 0.54, "straining_the_adsorbate": 4.0, "joining_the_two_in_those_shapes": -8.56}, "rVV10's_term_within_the_whole_eV": -0.64, "bader_charges_e": {"net_on_the_adsorbate's_atoms": -1.16, "at_its_closest_bonds_before_and_after": {"surface Si": [-0.66, -0.63], "adsorbate Zr (which had bonds to 4 Cl)": [2.35, 1.69], "adsorbate Cl (which had bonds to 1 Zr)": [-0.59, -0.71], "surface Ti": [1.23, 1.34]}}, "dipole_of_the_free_adsorbate_debye": 0.01, "work_function_clean_and_covered_eV": [3.84, 4.22], "d_band_centre_of_the_clean_site_from_the_fermi_level_eV": {"Ti": 0.96}, "vibrations": {"about": "Harmonic and unscaled. The slab is fixed but for atoms bonded to the adsorbate (unless 6.5 or more times as heavy as their partner), so some modes are partly the slab's. The zero-point change is with all of it fixed. The adsorbed list has only modes with over 12% of their kinetic energy on the adsorbate, so it may lack the Si–Zr and Ti–Zr stretching against the surface, in which mostly the slab's lighter atom moves. Modes against the surface are rough, and those under 100 cm⁻¹ aren't listed.", "free_per_cm": [425, 423, 422, 373, 105, 104, 104], "adsorbed_per_cm": [421, 327, 306, 269, 259, 233, 223, 216, 198, 193, 165, 161, 154, 143, 138, 124, 120, 107, 105], "change_of_zero_point_energy_on_adsorption_eV": 0.01}, "other_relaxed_structures": [{"binding": "Its Zr is bonded to 2 Si and 2 Ti of the surface; 4 of its Cl are each bonded to 1 Ti of the surface.", "closest_bonds": ["adsorbate Zr (which had bonds to 4 Cl) to surface Si, 2.58 Å", "adsorbate Zr (which had bonds to 4 Cl) to surface Si, 2.58 Å"], "energy_from_the_same_zero_eV": -3.93}], "structure": {"about": "In Å, from the slab's nearest atom, with z along the outward normal.", "cell_ang": [[12.547, 0.0, 0.0], [-1.763, 12.492, 0.0], [0.0, 0.0, 27.0]], "adsorbate": ["Zr 0.45 2.33 2.09", "Cl 0.96 4.76 2.45", "Cl -0.06 -0.10 2.45", "Cl 3.12 1.64 2.37", "Cl -2.22 3.01 2.37"], "nearest_atoms_of_the_slab": ["Ti 0.00 0.00 0.00", "Ti 0.89 4.66 0.00", "Si 1.75 2.18 -0.14", "Si -0.85 2.48 -0.14", "Ti 4.42 1.57 0.08", "Ti -3.53 3.09 0.08", "Si -1.84 5.38 -0.17", "Si 2.73 -0.72 -0.17", "Si 3.68 4.05 -0.16", "Si -2.79 0.61 -0.16", "Si 2.59 6.88 -0.13", "Si -1.70 -2.22 -0.13", "Si 0.00 7.35 -0.05", "Si 0.89 -2.69 -0.05"]}}, "as_the_other_functionals_relaxed_it": {"rev-vdW-DF2": {"lattice_longer_by_percent": 0.6, "bond_from_its_Zr_to_Si_ang": 2.59}, "optB88-vdW": {"lattice_longer_by_percent": 1.0, "bond_from_its_Zr_to_Si_ang": 2.59}}, "orbital_levels_from_the_vacuum_eV": {"about": "An empty level within 1.2 eV of the vacuum is left out.", "r²SCAN+rVV10": {"free_adsorbate": {"highest_filled": -8.67, "lowest_empty": -3.37}}}, "notes_on_the_results": {"doubts": ["It counts as whole, but has 2 Zr–Cl bonds stretched by over 18%, and so has gone part of the way to a reaction."]}, "runs_below": "They are those on the slab with its adsorbate, and any that ran out of memory. The references' had like inputs, and are left out with their warnings. The first steps were stopped after six on purpose, which the DFT code can call a failure.", "run_times": ["relaxations with a learned potential, and not DFT (101 atoms): 28 s on one shared H100.", "search for poses with the learned potential PET-MAD-S 1.6.0 and D3 (101 atoms): 678 s on 16 vCPUs (AMD EPYC).", "r²SCAN+rVV10 first steps from several poses in the DFT code, 3 runs (101 atoms): 309 to 1,135 s each on 8 vCPUs (AMD EPYC, Intel Xeon).", "r²SCAN+rVV10 relaxation, 3 runs (101 atoms): 158 to 429 s each on 8 vCPUs (AMD EPYC).", "r²SCAN+rVV10 forces at displaced structures, for vibrations, in the DFT code (101 atoms): 8,077 s on 8 vCPUs (Intel Xeon).", "r²SCAN+rVV10 single point, 2 runs (101 atoms): 360 to 372 s each on 16 vCPUs (AMD EPYC, Intel Xeon).", "rev-vdW-DF2 relaxation (101 atoms): 180 s on 8 vCPUs (AMD EPYC).", "rev-vdW-DF2 single point (101 atoms): 70 s on 16 vCPUs (AMD EPYC).", "vdW-DF2 relaxation (101 atoms): 414 s on 8 vCPUs (Intel Xeon).", "vdW-DF2 single point (101 atoms): 135 s on 16 vCPUs (Intel Xeon).", "optB88-vdW relaxation (101 atoms): 237 s on 8 vCPUs (AMD EPYC).", "optB88-vdW single point (101 atoms): 130 s on 16 vCPUs (Intel Xeon)."]}